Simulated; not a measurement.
{"what": "The passage of one Co atom through monolayer 1H-NbS₂ with no defect.", "series": ["Metals through monolayer 1H-NbS₂ with no defect (the metal changes)", "Co through openings in monolayer 1H-NbS₂ (the opening changes)", "Co through sheets with no defect (the sheet changes)"], "method": "Plane-wave PAW DFT in our DFT code, with a smooth cutoff about 510 eV, Gaussian smearing of 0.1 eV, a dipole correction and a search for lower electronic states at each minimum and top. Structures, and every value that names no other method, are from rev-vdW-DF2 on a shifted 2×2 k-mesh, at its own lattice constant. The values of r²SCAN+rVV10, RPBE are single points at those structures, and not their own minima or saddles. RPBE has no dispersion. In our tests r²SCAN+rVV10 made cells of this sheet magnetic with no guest, which is probably false and makes that method's values noisy. Each value under energies includes the change that rev-vdW-DF2 gave on a shifted 4×4 k-mesh. The periodic cell is neutral, with one guest, and the sheet free-standing, with no substrate, metal film or field. Energies are static, with no zero-point or thermal terms, and with collinear spin and no spin–orbit coupling.", "search": "The learned potential PET-MAD-S 1.6 proposed the structures: it dropped the atom on up to ten spots of each face (or of one, where they're alike) and put it at 16 random places in the sheet, all within 2.5 Å of the cell's middle, and relaxed 15 ways through, of which 1 had its minima relaxed in DFT. The minima and tops given here were then relaxed in rev-vdW-DF2, with every atom free and the cell fixed, the tops by a climbing elastic band. The atom was also dropped on any of the usual sites that those lacked in rev-vdW-DF2 itself. The path is the lowest over all those hops, which may be joined through copies by symmetry. Hops that looked far lower than the highest weren't climbed. No path was tried on which the atom stays behind in place of one of the sheet's, so a lower route may exist.", "lab_check": "The barriers are unchecked, as we found no measured one for a metal's passage through a known opening. Against related measurements, mostly on supported sheets or bulk crystals, r²SCAN+rVV10 missed two of our marks. Taking a top under the free atom's energy plus 0.3 eV as passable, it gave 4 of 5 reported outcomes (3 of them inferred with DFT's help), but not the only one that was blocked, Au at bilayer silica. For K on graphene it gave a binding 46% (0.46 eV) stronger, and a height just over 7% lower, than those on graphite, against marks of 25% and 7%. It met our marks on 6 bond lengths in graphene's holes (1.2% off on average; 4 are EXAFS fits of N-doped carbon powders) and on adatoms' sites and magnetism (5 of 6 right, but not Co's site).", "known_errors": "The search can miss a lower path or minimum. A second one, with other random starts and twice the effort, moved 5 of 58 random cases' barriers by over 0.1 eV: one down by 0.4 eV (53%), and four up by 8 to 14%. Another learned potential led DFT to a barrier over 0.1 eV lower in 2 of 27 (by 4 to 5%), and to such a deeper minimum in 1 of 28 (by 7% of its binding). Cells about twice as large moved 10 barriers by 0.05 eV on average (1.5% of their mean, but 45% of the smallest), and their binding energies by up to 7%, though the cases that depend most on the k-mesh weren't among them. In 4 cases VASP, on the same structures, differed by up to 0.02 eV in the barrier (at most 8%) and up to 0.13 eV in the binding energy (29% of that one).", "definitions": "A minimum counts if the guest has pulled none of the sheet's atoms from its place, or else only where no other was found. A landing is the lowest such one that an atom dropped from that side relaxed into, which can lie within the sheet, or at which the proposed paths stopped at over 2.1 Å from the middle on that side, if the way from there has the same top. A barrier is the path's top over that landing, so it leaves out the energy to get away again afterwards. The binding energy is the free atom's and the empty sheet's, less that of the deepest minimum that counts, which needn't lie on the path. A height is over the sheet's middle plane, as that lies about the atom. The solid metal is hcp Co.", "empty_sheet": {"cell": "Nb16S32", "unstrained_lattice_constant_A": 3.332, "faces_are_alike": true, "widest_straight_channel_radius_to_the_nuclei_A": 1.91, "cell_moment_muB": {"rev-vdW-DF2": 0.0, "r²SCAN+rVV10": 0.0, "RPBE": 0.03}, "work_function_of_the_upper_face_eV": 6.26}, "free_atom_moment_muB": {"rev-vdW-DF2": 3.0, "r²SCAN+rVV10": 3.0, "RPBE": 3.0}, "outcome": "In rev-vdW-DF2 the cell's moment is 3 μB at the upper landing and 0 at the top, so the barrier assumes that the spin changes freely on the way.", "energies": {"barrier_from_above_eV": {"rev-vdW-DF2": 1.93, "r²SCAN+rVV10": 2.45, "RPBE": 2.15}, "binding_energy_eV": {"rev-vdW-DF2": 4.61, "r²SCAN+rVV10": 3.96, "RPBE": 3.69}, "top_over_the_free_atom_eV": {"rev-vdW-DF2": -2.68, "r²SCAN+rVV10": -1.51, "RPBE": -1.54}, "deepest_minimum_over_the_solid_metal_eV": {"rev-vdW-DF2": 0.56}, "top_over_the_solid_metal_eV": {"rev-vdW-DF2": 2.49}}, "agreement": {"barrier_from_above": "The 3 functionals span 0.52 eV (27% of rev-vdW-DF2's value), and agree on the sign.", "binding_energy": "The 3 functionals span 0.92 eV (20% of rev-vdW-DF2's value), and agree on the sign.", "top_over_the_free_atom": "The 3 functionals span 1.17 eV (44% of rev-vdW-DF2's value), and agree on the sign."}, "rates": {"about": "log₁₀ of the passages a second of an atom at the upper landing, by Arrhenius's law with an assumed, and not calculated, attempt frequency of 10¹³ per second. It leaves out getting away on the far side, and the atom's leaving by easier ways.", "at_100_C": {"rev-vdW-DF2": -13.1, "r²SCAN+rVV10": -20.1, "RPBE": -16.0, "spread_in_decades": 7.0}, "at_400_C": {"rev-vdW-DF2": -1.4, "r²SCAN+rVV10": -5.3, "RPBE": -3.1, "spread_in_decades": 3.9}}, "landing_from_above": {"height_A": 1.76, "nearest_neighbours_A": {"S": [2.11, 2.11, 2.11], "Nb": [2.66, 2.66, 2.67]}, "guest_hirshfeld_moment_muB": 1.12, "guest_bader_charge_e": 0.28, "largest_move_of_a_sheet_atom_A": 0.23, "cell_moment_muB": {"rev-vdW-DF2": 3.27, "r²SCAN+rVV10": 3.05, "RPBE": 3.85}, "work_function_of_the_upper_face_eV": 6.01}, "top_of_the_path": {"height_A": 0.3, "nearest_neighbours_A": {"S": [2.25, 2.28, 2.29, 2.35, 2.35], "Nb": [2.29, 2.39, 2.42]}, "guest_hirshfeld_moment_muB": 0.0, "guest_bader_charge_e": 0.22, "sheet_bonds_opened": ["Nb–S from 2.48 to 3.16 Å"], "largest_move_of_a_sheet_atom_A": 0.65, "cell_moment_muB": {"rev-vdW-DF2": 0.0, "r²SCAN+rVV10": 0.12, "RPBE": 0.0}, "work_function_of_the_upper_face_eV": 6.11, "energy_of_bending_the_sheet_alone_eV": 3.07}, "path": {"about": "From above to below, in rev-vdW-DF2, without the finer mesh. Energies count from the landing from above, and the images' include the smearing's entropy.", "steps": [{"minimum_eV": 0.0, "height_A": 1.76, "nearest_neighbours_A": {"S": [2.11, 2.11, 2.11], "Nb": [2.66, 2.66, 2.67]}}, {"hop": "climbed", "top_eV": 1.94, "images_height_A": [1.76, 1.49, 0.78, 0.3, -0.22], "images_eV": [0.0, 0.9, 1.69, 1.95, 1.91], "images_cell_moment_muB": [3.3, 1.9, 0.0, 0.0, 0.0]}, {"minimum_eV": 1.91, "height_A": -0.22, "nearest_neighbours_A": {"S": [2.26, 2.26, 2.32, 2.32, 2.38], "Nb": [2.28, 2.39, 2.39]}}, {"hop": "climbed", "top_eV": 1.94, "images_height_A": [-0.22, -0.29, -0.74, -1.54, -1.76], "images_eV": [1.91, 1.95, 1.75, 0.8, 0.0], "images_cell_moment_muB": [0.0, 0.0, 0.0, 1.9, 3.3]}, {"minimum_eV": 0.0, "height_A": -1.76, "nearest_neighbours_A": {"S": [2.11, 2.11, 2.11], "Nb": [2.66, 2.66, 2.67]}}]}, "structures": {"about": "Cartesian positions in Å, from rev-vdW-DF2, of the guest and of 24 of the sheet's atoms about its way.", "cell": [[13.329, 0.0, 0.0], [-6.664, 11.543, 0.0], [0.0, 0.0, 17.0]], "empty": ["Nb 0.02 1.92 0.00", "S 1.66 0.96 1.58", "S 1.66 0.96 -1.58", "Nb -1.67 4.81 0.00", "S -0.01 3.85 1.56", "S -0.01 3.85 -1.56", "Nb 1.66 -0.95 0.00", "S 3.32 -1.92 1.56", "S 3.32 -1.92 -1.56", "Nb 3.31 1.93 0.00", "Nb 1.68 4.79 0.00", "S 3.33 3.85 1.57", "S 3.33 3.85 -1.57", "S -3.34 -1.92 1.56", "S -3.34 -1.92 -1.56", "Nb -3.35 1.93 0.00", "S -1.67 0.96 1.55", "S -1.67 0.96 -1.55", "S -3.33 3.85 1.58", "S -3.33 3.85 -1.58", "Nb -0.02 -3.84 0.00", "Nb -1.66 -0.98 0.00", "S 0.00 -1.92 1.57", "S 0.00 -1.92 -1.57"], "landing_from_above": ["Co 0.00 0.00 1.84", "Nb 0.00 1.99 0.06", "S 1.83 1.06 1.70", "S 1.64 0.95 -1.49", "Nb -1.64 4.79 -0.01", "S 0.00 3.88 1.60", "S 0.00 3.83 -1.58", "Nb 1.72 -1.00 0.06", "S 3.36 -1.94 1.60", "S 3.32 -1.92 -1.58", "Nb 3.35 1.93 -0.01", "Nb 1.65 4.79 -0.01", "S 3.36 3.88 1.53", "S 3.32 3.84 -1.59", "S -3.36 -1.94 1.60", "S -3.32 -1.92 -1.58", "Nb -3.34 1.93 -0.01", "S -1.82 1.05 1.70", "S -1.64 0.95 -1.49", "S -3.36 3.88 1.52", "S -3.32 3.84 -1.59", "Nb 0.00 -3.86 -0.01", "Nb -1.72 -0.99 0.06", "S 0.00 -2.11 1.70", "S 0.00 -1.89 -1.49"], "top_of_the_path": ["Co 0.07 0.23 0.35", "Nb -0.02 2.52 0.26", "S 1.60 1.14 1.73", "S 1.54 0.93 -1.26", "Nb -1.75 4.91 0.05", "S -0.03 4.22 1.83", "S 0.00 4.01 -1.55", "Nb 1.80 -1.30 -0.28", "S 3.32 -1.97 1.44", "S 3.47 -2.04 -1.79", "Nb 3.34 1.98 0.15", "Nb 1.73 4.91 0.07", "S 3.35 3.91 1.65", "S 3.28 3.81 -1.51", "S -3.38 -1.99 1.55", "S -3.43 -2.00 -1.68", "Nb -3.31 1.95 0.11", "S -1.63 0.95 1.69", "S -1.46 0.91 -1.30", "S -3.34 3.87 1.63", "S -3.27 3.78 -1.54", "Nb 0.01 -3.90 -0.13", "Nb -1.83 -1.21 -0.09", "S 0.04 -1.86 1.43", "S -0.06 -2.09 -1.75"]}, "run_times": ["relaxation with rev-vdW-DF2 in our DFT code (3 atoms): 11 s on 8 vCPUs (AMD EPYC).", "starting structures, relaxed by the learned potential PET-MAD-S 1.6 (48 atoms): 43 s on 4 vCPUs (AMD EPYC).", "rev-vdW-DF2 relaxations in our DFT code, with searches for lower electronic states, 7 runs (48 to 49 atoms): 61 to 330 s each on 16 vCPUs (AMD EPYC, Intel Xeon).", "a search for resting places and paths, by the learned potential PET-MAD-S 1.6 (49 atoms): 662 s on 8 vCPUs (AMD EPYC).", "rev-vdW-DF2 climbing elastic band in our DFT code, with a search for lower electronic states at its top, 2 runs (49 atoms): 753 to 935 s each on 16 vCPUs (AMD EPYC).", "single points in our DFT code, with searches for lower electronic states, by rev-vdW-DF2, r²SCAN+rVV10, RPBE, 4 runs (1 to 49 atoms): 361 to 1,346 s each on 16 vCPUs (AMD EPYC).", "single points in our DFT code, with searches for lower electronic states, by rev-vdW-DF2 (48 atoms): 85 s on 16 vCPUs (AMD EPYC).", "rev-vdW-DF2 relaxation of the solid metal in our DFT code (2 atoms): 12 s on 8 vCPUs (AMD EPYC)."]}